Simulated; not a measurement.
{"formula": "Sr2Au2Sn", "space_group": "C2/c", "property": "orbital make-up of the electronic states", "method": {"name": "r²SCAN, with Löwdin's projections of the states", "program": "our DFT code", "known_error": "In our tests on 61 crystals, our DFT code and VASP agreed within 0.05 eV on a centre and 1 point on a share nine times in ten, but another choice of orbitals often changes a share by 10 to 60% of itself, and typically moves a centre by 0.1 eV, or by 0.3 for an early metal's d and 0.7 for a metal's p."}, "notes": ["Our DFT code projects the states on free atoms' orbitals, made orthogonal by Löwdin's method, and our own script averages over energy, so counts and shares are approximate.", "A shell's centre is the mean energy of the middle 80% of its filled states, over all its element's atoms, and its marks are the means around their 10% and 90% points. Its count includes its share of the bonds, so a formally empty shell has one too.", "Energies are from the Fermi level, and states are counted down to −12 eV, or −17 for Sn 5s and Sn 5p. A shell may have gaps between its marks, so its centre is a mean and needn't be a level. Weight in a distant band can pull a mark far out, and the centre too.", "Densities of states are of both spins, and are converged to about 5%, except beside narrow peaks and in dips. Those at the Fermi level are averaged over about 0.1 eV, so beside a steep edge they take in its tail.", "The rest of the states lies in shells that aren't named, such as most elements' outer s, or in no orbital, as between the atoms. Most metals' empty p shells aren't projected on, so their neighbours' counts and shares take in part of that weight.", "The empty d shell of Sr is projected on for the shares, and not for the counts.", "The d shell of Sr is wide enough to take in part of the neighbours' states, so its weight at the Fermi level can be too high.", "These states are calculated without spin–orbit coupling, which would split Au 5d and Sn 5p."], "structure": {"cell": {"a": 10.811, "b": 6.014, "c": 8.672, "beta": 105.32}, "sites": [["Sr", "8f", 0.1504, 0.145, 0.1504], ["Au", "8f", 0.1372, 0.3674, 0.4909], ["Sn", "4e", 0, 0.6678, 0.25]], "relaxed_in": "r²SCAN", "starting_structure": "a calculated one from the Alexandria database"}, "values": {"filled_shells": {"Au 5d": {"electrons_per_atom": 9.8, "centre_eV": -4.8, "lower_mark_eV": -5.6, "upper_mark_eV": -3.8}, "Sn 5s": {"electrons_per_atom": 1.7, "centre_eV": -7.33, "lower_mark_eV": -8.6, "upper_mark_eV": -3.0}, "Sn 5p": {"electrons_per_atom": 3.8, "centre_eV": -2.22, "lower_mark_eV": -5.3, "upper_mark_eV": -0.5}}, "states_at_the_fermi_level_per_eV_per_atom": 0.23, "mean_states_per_eV_per_atom_in_ranges_from_the_fermi_level": {"−1.5 to 0 eV": 0.41, "−0.3 to 0 eV": 0.2, "0 to 0.3 eV": 0.43, "0 to 1.5 eV": 0.59}, "shares_at_the_fermi_level_percent": {"Sr 4d": 43, "Sn 5p": 18, "Au 5d": 7, "Sn 5s": 2, "the rest": 29}, "states_at_the_fermi_level_per_eV_per_atom_of_its_element": {"Sr 4d": 0.24, "Au 5d": 0.041, "Sn 5s": 0.028, "Sn 5p": 0.21}}, "ground_state": {"method": "r²SCAN", "program": "our DFT code", "energy_above_hull_meV_per_atom": 21, "magnetic_order": "none"}, "notes_on_the_results": {"notes": ["Within 1.5 eV of the Fermi level the density of states, per eV and atom and averaged over about 0.1 eV, is highest (0.98) at +1.35 eV. Within 1.5 eV of the Fermi level it is lowest (0.18) at −0.10 eV.", "The remaining notes are on the crystal's structure and ground state.", "Another structure of this formula, one from Alexandria in space group Immm, lies 8 meV per atom below the crystal."]}, "run_times": {"this_property": ["Our DFT code, r²SCAN single point with density of states, 2 runs (10 atoms, 245 k-points, 1,352-point k-mesh for the density of states): 32 to 42 s each on 16 vCPUs (AMD EPYC).", "Of these, the runs added for the analysis of the shells (methods run: r²SCAN) used 11 vCPU-minutes.", "Of these, the runs added for the analysis of the Fermi level (methods run: r²SCAN) used 8.5 vCPU-minutes.", "A calculation may also rest on runs that weren't added for it."]}}